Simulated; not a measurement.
{"formula": "ZrH", "space_group": "P4_2/mmc", "property": "optical response and colour of a metal", "method": {"name": "r²SCAN", "program": "dft", "known_error": "In our tests on 21 metals, its reflectance near 633 nm missed the measured one by 4 percentage points in the median, but by 19 to 28 in copper, TiN and AuAl₂, and in an earlier test by 38 in VN."}, "notes": ["The spectrum is that of independent particles, without local fields or spin–orbit coupling. The free electrons' damping isn't calculated, but taken as 0.1 eV. The transitions between bands are smeared by 0.1 eV, and their lifetimes, which would smooth peaks and dips, are left out.", "A reflectance is a flat surface's at normal incidence, and the colour is that of its mirror reflection in daylight. They and ε are means over polarisations. The film is free-standing and has that mean ε, and the sunlight is AM1.5G. The sphere is far smaller than the wavelength, and a value for a range is a mean over photon energy.", "The lowest plasmon is taken as the first energy at which ε₁ rises through zero with an ε₂ under 2, or under 5 if that zero is sharp. The strongest peak of energy loss can lie far higher. Over 8 eV ε₁ often grazes zero, so the plasmon can be many eV wide, and another zero could have counted. Its energy hasn't been tested against measurement."], "structure": {"cell": {"a": 3.247, "c": 4.973}, "sites": [["Zr", "2c", 0, 0.5, 0], ["H", "2e", 0, 0, 0.25]], "relaxed_in": "r²SCAN", "starting_structure": "a measured one, of the deuterated compound, from the Crystallography Open Database"}, "values": {"unscreened_plasma_energy_of_free_electrons_eV": 3.96, "least_unscreened_plasma_energy_over_polarisations_eV": 3.19, "polarisation_of_plasmon_and_onset": "along c", "lowest_plasmon_eV": 8.12, "interband_onset_eV": null, "reflectance_percent": {"450 nm": 47, "550 nm": 46, "633 nm": 49, "650 nm": 50}, "permittivity_at_633_nm": {"ε1": 3.3, "ε2": 15}, "interband_ε2": {"0.5 eV": 30, "0.75 eV": 24, "1 eV": 24, "1.25 eV": 21, "1.5 eV": 19, "2 eV": 15, "3 eV": 14, "5 eV": 5.5}, "colour_CIELAB": {"L*": 74, "a*": 2, "b*": 0, "C*": 2}, "sunlight_absorbed_by_an_opaque_piece_percent": 46, "daylight_through_a_10_nm_film_percent": 28, "width_of_hyperbolic_range_eV": 0.0, "absorption_of_a_small_sphere_in_water_um2_per_um3": {"400 to 700 nm": 17, "700 to 1350 nm": 6.1}, "mean_interband_ε2_from_800_to_2500_nm": 23}, "ground_state": {"method": "r²SCAN", "program": "dft", "energy_above_hull_meV_per_atom": 0, "magnetic_order": "none"}, "notes_on_the_results": {"notes": ["The free electrons' plasma energy is 3.96 eV (3.2 across c and 5.2 along c). The plasmon is given for light polarised along c, where the crystal conducts best. That polarisation's ε₁ first rises through zero at 2.33 eV, but with an ε₂ of 7.1 that is too damped to count as a plasmon. The lowest zero that is sharp, or has little loss, is the plasmon at 8.12 eV.", "For light polarised along c, the ε₂ of the transitions between bands is already over 1 at 0.3 eV, the lowest energy that is looked at, so no onset is given. A clear window, in which it stays under 1 just above the plasmon, is looked for only where the plasmon lies under 5 eV.", "At 633 nm, by axis, ε is 7.0 + 19i across c and −4.2 + 8.8i along c. Depending on the polarisation, it reflects 48% across c and 53% along c, a contrast of 5 points.", "The absorption of a small sphere of it in water has no strong, clear peak between 0.5 and 5 eV, but rises to 86 μm² per μm³ by 5 eV. The sphere's plasmon needs ε₁ near −3.5 and a small ε₂.", "From 5.05 eV to 7.23 eV, ε₁ is negative for one polarisation and positive for another, and that is the widest of several such stretches. But to count as hyperbolic it has to be larger in size than ε₂ in both, and no such range is 0.05 eV wide. Within that stretch it comes nearest at 5.80 eV, where ε is −1.3 + 3.8i across c and 1.4 + 5.1i along c."]}, "run_times": {"this_property": ["r²SCAN single point with independent-particle optics (4 atoms, 1,210 k-points, 28 empty bands): 2.8 min on 4 vCPUs (AMD EPYC)."]}}